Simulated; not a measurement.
{"formula": "NaLiNH", "space_group": "Pnma", "property": "spin–orbit splittings at the band edges", "method": {"name": "r²SCAN with spin–orbit coupling", "program": "dft", "known_error": "In our tests on 11 semiconductors with no atom heavier than tellurium, r²SCAN's split-off energies were typically 5% under the measured ones (in Carrier and Wei, arXiv:cond-mat/0403409), while its gaps are usually too narrow, and its spin splittings have had only one test against measurement (Sakano et al., arXiv:1205.3005)."}, "notes": ["The bands, and so the gap, were made self-consistent with spin–orbit coupling, with no atom moved.", "The crystal has an inversion, which with time reversal keeps every level twofold, so no band's spins are split.", "The remaining notes are on the crystal's structure and ground state.", "The gap in r²SCAN is typically 20 to 30% too narrow, by our tests."], "values": {"r²SCAN_gap_without_the_coupling_eV": 1.57, "r²SCAN_gap_with_the_coupling_eV": 1.57, "valence_top_at": "Γ", "conduction_bottom_at": "Γ", "valence_spin_splitting_meV": 0, "valence_spin_splitting_coefficient_α_eV_Å": 0, "conduction_spin_splitting_meV": 0, "conduction_spin_splitting_coefficient_α_eV_Å": 0}, "structure": {"cell": {"a": 8.837, "b": 3.792, "c": 5.408}, "sites": [["Na", "4c", 0.1816, 0.25, 0.0476], ["Li", "4c", 0.0368, 0.25, 0.5966], ["N", "4c", 0.4311, 0.25, 0.2224], ["H", "4c", 0.4281, 0.25, 0.4117]], "relaxed_in": "r²SCAN", "starting_structure": "a calculated one, made by putting other elements into a structure from the Materials Project or the Crystallography Open Database and relaxing it with the learned potential PET-OMat"}, "ground_state": {"method": "r²SCAN", "program": "dft", "energy_above_hull_meV_per_atom": 0, "magnetic_order": "none"}, "notes_on_the_results": {"notes": ["Without the coupling, neither edge is a threefold level that lies clear of the other bands, so no split-off energy is given."]}, "run_times": {"this_property": ["r²SCAN+SOC single point with band energies (16 atoms, 48 k-points, with a search for the band edges over many further k-points): 6 s on 16 vCPUs (Intel Xeon)."]}}